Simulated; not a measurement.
{"formula": "Sr4Al6O12(SO4)", "space_group": "I-43m", "property": "Bader charges", "method": {"name": "r²SCAN, with Bader's analysis of the density", "program": "our DFT code", "known_error": "In our tests on over 100 crystals, our DFT code's and VASP's mean charges of an element differed by 0.01 e in the median, and by about 0.3 e at most, in perchlorates, where our DFT code's match a calculation with all the electrons."}, "notes": ["Sites are numbered by element in the order of the structure's list, and are given only where an element's atoms differ by 0.05 e or more.", "A Bader charge is not an oxidation state: in a salt it's usually smaller, and in an alloy it also counts how the atoms share the space.", "Our own script averages the atoms' charges, and gives any maximum of the density on a bond between two like atoms of a non-metal or metalloid to those atoms.", "The remaining notes are on the crystal's structure and ground state.", "The gap in r²SCAN is typically 20 to 30% too narrow, by our tests."], "caution": "The crystal's structure or ground state is in some doubt; see the notes after the results.", "values": {"mean_charges_e": {"Sr": 1.68, "Al": 2.57, "S": 4.1, "O": -1.64}, "charges_of_unlike_sites_e": {"O1": -1.47, "O2": -1.7}, "mean_basin_volumes_Å3": {"Sr": 18.8, "Al": 3.5, "S": 3.6, "O": 19.8}}, "structure": {"cell": {"a": 9.494}, "sites": [["Sr", "8c", 0.2374, 0.2374, 0.2374], ["Al", "12d", 0.25, 0.5, 0], ["S", "2a", 0, 0, 0], ["O", "8c", 0.0899, 0.0899, 0.0899], ["O", "24g", 0.1588, 0.1588, 0.4902]], "relaxed_in": "r²SCAN", "starting_structure": "a calculated one from the Open Quantum Materials Database"}, "ground_state": {"method": "r²SCAN", "program": "our DFT code", "energy_above_hull_meV_per_atom": 9, "magnetic_order": "none"}, "notes_on_the_results": {"notes": ["The basins leave out 3% of the cell, where the density is under 0.001 electrons per bohr³.", "The remaining notes are on the crystal's structure and ground state.", "The crystal lies 9 meV per atom above another structure of this formula, in space group Aem2."]}, "run_times": {"this_property": ["Our DFT code, r²SCAN single point with Bader charges (27 atoms, 5×5×5 k-mesh): 26 s on 4 vCPUs (AMD EPYC)."]}}